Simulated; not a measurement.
{"formula": "VRuPt3", "space_group": "C2/m", "property": "relaxed structure and formation energy", "method": {"name": "r²SCAN", "program": "dft", "known_error": "On alloys and other crystals with few anions or none in our tests, it missed measured formation enthalpies by 0.05 eV per atom and volumes by 1.5% on average. Its competing phases and elements may have used any of our builds. Put on one zero, their energies agreed within 0.13 meV per atom in nine of ten, but about one magnetic run in fifty ended in another state."}, "notes": ["A learned potential took the relaxation's first steps, and DFT finished it. No distortion of lower symmetry was looked for, except any that an order of spins or orbitals brings, so the crystal may be unstable against one.", "The values with spin–orbit coupling rest on a further run, with no atom moved. All the others leave it out.", "The hull is built from a list of measured and predicted phases of these elements, in the same method. Most of those were relaxed by a learned potential and then loosely by DFT, which in a few left the potential's cell as it was.", "In our tests the cohesive energies of 22 transition metals missed by 0.4 eV per atom on average, and a compound carries its elements' errors in proportion.", "The states at the Fermi level are averaged over about 0.1 eV.", "A label such as Pt1 counts that element's sites, in the structure's order.", "The formation energy is relative to bcc V, hcp Ru and fcc Pt.", "Our list of phases has no other structure of this formula, so none was compared."], "values": {"formation_energy_eV_per_atom": -0.324, "energy_above_hull_meV_per_atom": 95, "cohesive_energy_eV_per_atom": 5.93, "band_gap_eV": 0.0, "states_at_fermi_level_per_eV_per_atom": 0.81, "unenhanced_sommerfeld_coefficient_mJ_per_K2_per_mol_of_atoms": 1.92, "density_g_per_cm3": 16.94, "volume_Å3_per_atom": 14.45, "magnetic_order": "none", "formation_energy_with_spin_orbit_eV_per_atom": -0.32, "band_gap_with_spin_orbit_eV": 0.0, "states_at_fermi_level_with_spin_orbit_per_eV_per_atom": 0.82, "dimensions_of_bonding": 3, "is_polar": false, "nearest_neighbours_Å": {"V–Ru": 2.58, "V–Pt": 2.6, "Pt–Pt": 2.66, "Ru–Pt": 2.67}, "neighbours": {"V": "2 Ru at 2.58 Å, 9 Pt at 2.60 to 2.86 Å and 1 V at 2.94 Å [cuboctahedron]", "Ru": "2 V at 2.58 Å, 9 Pt at 2.67 to 2.83 Å and 1 Ru at 2.88 Å [cuboctahedron]", "Pt1": "1 V at 2.60 Å, 6 Pt at 2.68 to 2.83 Å and 5 Ru (2 at 2.68 and 3 at 2.83 Å) [cuboctahedron]", "Pt2": "3 Ru (1 at 2.68 and 2 at 2.74 Å), 6 Pt at 2.68 to 2.83 Å and 3 V at 2.71 Å [cuboctahedron]", "Pt3": "6 Pt at 2.66 to 2.82 Å, 1 Ru at 2.67 Å and 5 V (2 at 2.71, 2 at 2.78 and 1 at 2.86 Å) [cuboctahedron]"}, "lowest_mixture_of_other_formulas": [{"formula": "VPt3", "space_group": "Pm-3m", "share_of_atoms": 0.8, "formation_energy_eV_per_atom": -0.524, "structure_is_from": "the Materials Project"}, {"formula": "Ru", "share_of_atoms": 0.2}], "energy_above_that_mixture_meV_per_atom": 95}, "structure": {"cell": {"a": 8.737, "b": 3.801, "c": 8.705, "beta": 90.41}, "sites": [["V", "4i", 0.0477, 0, 0.3382], ["Ru", "4i", 0.4568, 0, 0.1591], ["Pt", "4i", 0.1481, 0, 0.0579], ["Pt", "4i", 0.2501, 0, 0.75], ["Pt", "4i", 0.3568, 0, 0.4479]], "relaxed_in": "r²SCAN", "before_relaxation": {"source": "a calculated one from the Alexandria database", "space_group": "C2/m", "cell": {"a": 8.788, "b": 3.839, "c": 8.768, "beta": 90.34}, "sites": [["V", "4i", 0.0479, 0, 0.3393], ["Ru", "4i", 0.4564, 0, 0.1573], ["Pt", "4i", 0.1481, 0, 0.0582], ["Pt", "4i", 0.2499, 0, 0.7495], ["Pt", "4i", 0.3568, 0, 0.4476]]}}, "notes_on_the_results": {"notes": ["No lower state came from starting with parallel or opposed spins."]}, "run_times": {"relaxation_and_ground_state": ["The learned potential PET-OMat, first guess at the structure, which DFT may not use (10 atoms): 8 s on 4 vCPUs (Intel Xeon).", "r²SCAN single point, 3 runs (10 atoms): from 18 s (320 k-points, light settings) to 53 s (72 k-points, spin-polarised) on 4 vCPUs (Intel Xeon), summing to 1.8 min.", "r²SCAN single point, 18 runs: from 9 s (10 atoms, 320 k-points, spin-polarised, light settings) to 88 s (20 atoms, 180 k-points, spin-polarised, light settings) on 16 vCPUs, summing to 8.0 min.", "r²SCAN relaxation (10 atoms, 300 k-points, 7 steps): 25 s on 16 vCPUs (Intel Xeon).", "r²SCAN single point with band energies (10 atoms, 320 k-points, bands at 390 k-points): 21 s on 16 vCPUs (Intel Xeon).", "r²SCAN single point with density of states (10 atoms, 144 k-points, 1,152-point k-mesh for the density of states): 23 s on 16 vCPUs (Intel Xeon).", "r²SCAN+SOC single point with density of states (10 atoms, 144 k-points, 1,152-point k-mesh for the density of states): 69 s on 16 vCPUs (Intel Xeon).", "Together these used 2.9 vCPU-hours."]}}